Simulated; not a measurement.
{"formula": "Sr2NiTeO6", "space_group": "Fm-3m", "property": "dielectric response", "method": {"name": "r²SCAN+U (U = 2.4 eV on Ni) finite displacements for the vibrations and the Born charges, by forces and Berry phases, and HSE06 perturbation theory for the electronic permittivity, at 0 K, in its magnetic order and averaged over that order's domains", "program": "dft", "known_error": "In our tests of this method on magnetic insulators in which HSE06 gave a value, most of them with a U, the electronic permittivity was typically 5% from the measured one (12 crystals, whose mean errors reached 10%), and the static one typically 7% (15, many measured at room temperature, whose mean errors reached 21%)."}, "notes": ["Perturbation theory here doesn't take r²SCAN with spin, so the electronic permittivity is HSE06's, on the same structure.", "The indices and the reflectance, at normal incidence, hold well below the gap and above the vibrations, and the polarisability is by Clausius and Mossotti's relation.", "Tensors have x along a and y in the plane of a and b, and a Born tensor is that of the atom at its site's listed position, with a row for each direction of the field.", "The listed frequencies are harmonic, at Γ and transverse, with each degenerate set given once, and a negative one is imaginary. Stability away from Γ wasn't calculated.", "The values leave out spin–orbit coupling.", "The remaining notes are on the crystal's structure and ground state.", "In our tests on oxides of divalent Mn or Ni, the gap in r²SCAN with a U was mostly too narrow, by up to 1.8 eV.", "r²SCAN+U can choose the wrong magnetic order, or give one to a crystal that really has none."], "caution": "Some of these results are doubtful; see the notes after them.", "values": {"static_permittivity": null, "electronic_permittivity": 3.78, "ionic_permittivity": null, "refractive_index": 1.94, "principal_refractive_indices": [1.944, 1.944, 1.944], "birefringence": 0.0, "reflectance_below_the_gap": 0.103, "electronic_polarisability_Å3_per_formula_unit": 14.2, "static_permittivity_tensor": null, "electronic_permittivity_tensor": [[3.78, 0, 0], [0, 3.78, 0], [0, 0, 3.78]], "born_charges_e": [{"site": "Sr", "mean": 2.57}, {"site": "Ni", "mean": 2.47}, {"site": "Te", "mean": 5.02}, {"site": "O", "mean": -2.1, "tensor": [[-2.97, 0, 0], [0, -1.67, 0], [0, 0, -1.67]]}], "infrared_active_frequencies_cm-1": [125, 237, 355, 688], "permittivity_that_each_adds": null, "other_optical_frequencies_cm-1": [-130, 125, 238, 394, 612, 779], "highest_polar_longitudinal_frequency_cm-1": 783}, "measured": ["Measured on Sr2NiTeO6 (C2/m): highest zone-centre phonon 762 cm⁻¹ (powder, Raman)."], "structure": {"cell": {"a": 7.917}, "sites": [["Sr", "8c", 0.25, 0.25, 0.25], ["Ni", "4a", 0, 0, 0], ["Te", "4b", 0.5, 0.5, 0.5], ["O", "24e", 0.2583, 0, 0]], "relaxed_in": "r²SCAN+U (U = 2.4 eV on Ni)", "starting_structure": "a calculated one from the Materials Project"}, "ground_state": {"method": "r²SCAN+U", "program": "dft", "energy_above_hull_meV_per_atom": 10, "magnetic_order": "antiferromagnetic"}, "notes_on_the_results": {"notes": ["The static permittivity is too unsure to count as a result. A vibration at Γ is imaginary, at 130i cm⁻¹, so in r²SCAN+U the crystal would distort, unless zero-point motion or heat holds it. The ions' response holds only at a minimum. Moving the atoms along the vibration at 130i cm⁻¹ would lower the space group to I4/m, R-3 or C2/m, or further, depending on how its components are combined. As calculated, the static permittivity would be 18.5.", "The lowest optical vibration's kinetic energy is 100% O, and the highest one's 100% O.", "The structure's symmetry forbids piezoelectricity.", "For comparison, the crystal was relaxed again and calculated wholly in PBEsol, with a U of 6.2 eV on Ni. Its volume there is 0.5% smaller. That gives a mean electronic permittivity of 4.35 and no firm static one, with the lowest vibration at 149i cm⁻¹. That relaxation, and any run in PBEsol with phonons or Berry phases, count in this record's times, but not in its values.", "The remaining notes are on the crystal's structure and ground state.", "The crystal lies 10 meV per atom above another structure of this formula, one from the Materials Project in space group C2/m."]}, "run_times": {"this_property": ["r²SCAN+U finite-difference Γ-point phonons with their ground state (20 atoms, 64 k-points, spin-polarised): 7.8 min on 16 vCPUs (AMD EPYC).", "r²SCAN+U single point with Berry-phase polarisation, 5 runs (20 atoms, 100 k-points, spin-polarised): 1.7 to 2.3 min each on 4 vCPUs (AMD EPYC), summing to 11 min.", "r²SCAN+U single point with Berry-phase polarisation, 8 runs (20 atoms, 100 k-points, spin-polarised): 54 s to 1.9 min each on 16 vCPUs (AMD EPYC), summing to 9.8 min.", "HSE06 single point (20 atoms, 36 k-points, spin-polarised): 24 s on 16 vCPUs (AMD EPYC).", "HSE06 DFPT permittivity and Born charges with their ground state (20 atoms, 36 k-points, spin-polarised): 12 min on 32 vCPUs (AMD EPYC).", "PBEsol+U single point, 2 runs (20 atoms, spin-polarised): 13 s (36 k-points) and 28 s (150 k-points) on 4 vCPUs (AMD EPYC).", "PBEsol+U relaxation (20 atoms, 36 k-points, spin-polarised, 5 steps): 18 s on 4 vCPUs (AMD EPYC).", "PBEsol+U single point with band energies (20 atoms, 150 k-points, bands at 45 k-points, spin-polarised): 14 s on 16 vCPUs (AMD EPYC).", "PBEsol+U single point with band energies (20 atoms, 150 k-points, bands at 12 k-points, spin-polarised): 29 s on 4 vCPUs (AMD EPYC).", "PBEsol+U DFPT Γ-point phonons, permittivity and Born charges with their ground state (20 atoms, 64 k-points, 240-point k-mesh for the field's response in a reduced basis, spin-polarised): 13 min on 16 vCPUs (AMD EPYC).", "Together these used 16 vCPU-hours."]}}